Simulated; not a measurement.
{"material": "amorphous Al₅₉Si₄₁ oxynitride with 27% N", "family": "amorphous high-κ oxides", "design": {"base": "Al", "second": "Si", "second_percent": 41, "third": null, "third_percent": 0, "fourth": null, "fourth_percent": 0, "nitrogen": 27}, "nominal_atomic_percent": {"Al": 23.58, "N": 16.21, "O": 43.83, "Si": 16.39}, "method": "One cell of this glass, which learned potentials quenched from the melt and DFT then relaxed. One cell's values scatter about the glass's. Springs kept the hot anions from pairing. So fast a quench leaves more disorder than a real glass has, and the composition may really crystallise or unmix. VASP then calculated the cells in r²SCAN+rVV10 at one k-point, without spin. A cell counts as relaxed if no force is over 0.15 eV/Å. A learned potential proposes how the ions follow a strain or a field, and directions in which it slides are pinned. That can leave one cell's modulus a fifth too high. The moduli are Voigt's averages, an upper bound. Neighbours are counted within 1.32 times the cation's usual distance to its three nearest anions, and their means are over the cations. The mean bond length averages each kind of bond's median. The formation energy is from the elements' crystals and molecules, whose runs had their own cutoff and k-meshes, with no correction. The electrons' responses are plain r²SCAN's. The spectrum is of independent electrons on a finer mesh, with the empty bands raised by HSE06's shift. Tauc's line is fitted where α is 30,000 to 200,000 per cm, and no gap is given where it ends well below the cells' lowest transitions. The index is at 633 nm, from ε∞ in a finite field, with that spectrum's dispersion.", "check_against_measurements": {"summary": "Against measurements on dense films and bulk glasses of oxides and oxynitrides, this method's mean error, and its root-mean-square error in a change, were: density 1% low and 5% (45 cases); Young's modulus 18% low and 21% (29 cases); index 1% high and 3% (34 cases); dielectric constant κ 3% low and 37% (76 cases); Tauc gap 13% low and 23% (31 cases, and 1 with no value). Over amorphous materials of all sorts, they were 1% high and 2% for 50 bond lengths, and 1% high and 13% for 53 coordination numbers. No formation energy or thermal conductivity was compared.", "properties": {"density": {"bar": "met", "least_change_taken_as_resolved": "12%"}, "Young's modulus": {"bar": "missed, with an error in a change of 21% (23% among films), against a bar of 11% and 64% for predicting no change", "least_change_taken_as_resolved": "26%"}, "refractive index": {"bar": "missed, with an error in a change of 4.1% among films, against a bar of 3.5% and 19% for predicting no change", "least_change_taken_as_resolved": "7%"}, "dielectric constant κ": {"bar": "missed, with an error in a change of 37% (45% among films), against a bar of 15% and 90% for predicting no change", "least_change_taken_as_resolved": "57%"}, "Tauc gap": {"bar": "missed, with an error in a change of 23%, against a bar of 9% and 39% for predicting no change", "least_change_taken_as_resolved": "26%"}, "mean bond length": {"bar": "missed, with an error in a change of 2.7% among films, against a bar of 2% and 22% for predicting no change", "least_change_taken_as_resolved": "4%"}, "mean coordination number": {"bar": "missed, with an error in a change of 13% (15% among films), against a bar of 10% and 69% for predicting no change", "least_change_taken_as_resolved": "17%"}}}, "atoms_in_the_cell": {"Al": 24, "N": 16, "O": 44, "Si": 16}, "density_g_per_cm3": 2.842, "youngs_modulus_gpa": 155.145, "mean_coordination": 4.175, "mean_bond_length_angstrom": 1.766, "formation_energy_ev_per_atom": -2.564, "static_dielectric_constant": 6.751, "refractive_index": 1.711, "tauc_gap_ev": 5.409, "bulk_modulus_gpa": 117.213, "shear_modulus_gpa": 60.632, "electronic_dielectric_constant": 2.872, "hse06_gap_between_levels_at_gamma_ev": 4.033, "failures": [], "structure_from_the_learned_potential": {"cubic_cell_side_angstrom": 10.566, "positions_angstrom": {"Al": [[4.58, 1.774, 1.23], [0.508, 7.642, 10.396], [3.143, 2.38, 7.044], [1.794, 0.965, 2.393], [7.914, 2.893, 7.99], [8.298, 5.448, 2.134], [9.69, 0.685, 8.377], [0.399, 4.591, 0.822], [9.777, 1.217, 5.51], [2.487, 2.774, 10.386], [5.163, 7.444, 6.319], [2.022, 10.362, 4.954], [5.764, 6.135, 3.486], [2.988, 4.935, 2.565], [4.313, 5.462, 8.083], [3.783, 2.542, 4.028], [3.085, 8.005, 8.973], [9.766, 8.911, 5.156], [5.997, 1.882, 5.905], [9.369, 2.523, 2.754], [0.324, 3.34, 7.887], [10.375, 8.679, 8.067], [0.983, 3.662, 4.88], [9.871, 5.828, 6.245]], "N": [[4.896, 2.913, 2.596], [0.179, 5.28, 4.819], [0.726, 3.005, 9.764], [1.278, 7.635, 8.672], [6.675, 1.751, 4.267], [8.373, 10.315, 5.089], [0.135, 5.117, 7.674], [9.563, 7.752, 6.671], [9.427, 0.85, 10.143], [8.01, 5.734, 6.187], [6.749, 8.352, 6.551], [9.502, 2.116, 7.299], [2.158, 6.435, 3.314], [10.355, 7.916, 3.749], [5.95, 4.536, 4.401], [10.345, 2.412, 4.295]], "O": [[4.32, 2.345, 5.703], [7.848, 3.736, 2.733], [5.466, 5.669, 6.689], [2.825, 1.484, 1.073], [9.747, 8.71, 9.833], [4.331, 3.568, 7.92], [6.382, 0.512, 6.864], [2.758, 1.112, 3.888], [6.564, 2.338, 9.02], [5.712, 8.137, 1.059], [4.519, 5.988, 2.112], [7.467, 9.686, 0.247], [2.551, 3.792, 3.917], [0.315, 10.299, 5.567], [8.329, 4.287, 8.892], [1.116, 8.152, 1.303], [0.355, 1.572, 1.669], [9.616, 3.399, 1.085], [4.654, 7.164, 4.588], [0.688, 10.341, 8.23], [8.436, 1.076, 2.527], [3.467, 7.331, 10.539], [4.357, 2.941, 10.405], [7.346, 6.545, 3.038], [5.788, 4.971, 9.313], [1.253, 10.026, 3.088], [9.59, 9.527, 1.703], [6.856, 3.316, 6.601], [7.833, 5.688, 0.476], [2.658, 0.515, 6.578], [1.602, 3.097, 6.549], [3.213, 9.707, 8.885], [8.683, 9.963, 7.72], [10.201, 5.623, 2.201], [7.644, 6.852, 8.649], [2.128, 4.2, 1.162], [2.681, 5.293, 8.762], [3.674, 8.45, 2.515], [4.11, 7.277, 7.742], [2.691, 8.736, 5.012], [6.709, 9.761, 2.92], [0.444, 5.888, 10.226], [2.694, 1.689, 8.7], [5.295, 0.265, 0.995]], "Si": [[6.397, 3.213, 3.401], [6.281, 9.632, 1.342], [9.031, 9.901, 0.251], [7.449, 9.919, 6.568], [2.306, 0.186, 8.143], [5.349, 3.328, 9.188], [7.522, 0.405, 3.656], [1.173, 5.893, 8.664], [7.486, 5.486, 9.522], [4.269, 7.498, 1.329], [0.452, 6.335, 3.583], [3.156, 7.7, 3.876], [6.656, 4.812, 5.899], [7.919, 7.192, 7.051], [10.298, 2.107, 0.255], [0.287, 8.886, 2.462]]}}, "structure_relaxed_by_dft": {"cubic_cell_side_angstrom": 10.576, "positions_angstrom": {"Al": [[4.569, 1.771, 1.231], [0.501, 7.651, 10.398], [3.152, 2.38, 7.046], [1.773, 0.985, 2.411], [7.923, 2.898, 8.002], [8.311, 5.453, 2.14], [9.705, 0.685, 8.382], [0.393, 4.607, 0.82], [9.791, 1.213, 5.513], [2.481, 2.784, 10.397], [5.16, 7.458, 6.331], [2.026, 10.373, 4.956], [5.767, 6.129, 3.493], [2.979, 4.946, 2.568], [4.318, 5.466, 8.086], [3.79, 2.54, 4.031], [3.085, 8.006, 8.989], [9.773, 8.918, 5.158], [6.008, 1.888, 5.918], [9.383, 2.52, 2.752], [0.333, 3.34, 7.89], [10.372, 8.697, 8.069], [0.991, 3.662, 4.883], [9.884, 5.841, 6.249]], "N": [[4.911, 2.91, 2.6], [0.183, 5.282, 4.823], [0.72, 3.009, 9.767], [1.27, 7.644, 8.67], [6.703, 1.762, 4.282], [8.383, 10.324, 5.093], [0.135, 5.119, 7.673], [9.573, 7.753, 6.67], [9.42, 0.859, 10.147], [8.023, 5.737, 6.191], [6.755, 8.362, 6.558], [9.509, 2.12, 7.301], [2.162, 6.444, 3.329], [10.369, 7.926, 3.748], [5.956, 4.531, 4.413], [10.369, 2.404, 4.29]], "O": [[4.327, 2.338, 5.708], [7.863, 3.739, 2.739], [5.476, 5.679, 6.697], [2.811, 1.501, 1.089], [9.759, 8.735, 9.841], [4.338, 3.569, 7.927], [6.404, 0.518, 6.874], [2.756, 1.115, 3.9], [6.575, 2.341, 9.038], [5.716, 8.141, 1.06], [4.516, 5.986, 2.12], [7.473, 9.692, 0.258], [2.558, 3.796, 3.918], [0.318, 10.305, 5.566], [8.337, 4.289, 8.908], [1.118, 8.162, 1.295], [0.338, 1.569, 1.659], [9.626, 3.412, 1.09], [4.664, 7.161, 4.594], [0.694, 10.359, 8.246], [8.443, 1.079, 2.525], [3.471, 7.324, 10.549], [4.354, 2.94, 10.416], [7.347, 6.546, 3.042], [5.797, 4.975, 9.325], [1.254, 10.04, 3.093], [9.603, 9.546, 1.707], [6.861, 3.319, 6.617], [7.84, 5.694, 0.484], [2.663, 0.511, 6.585], [1.605, 3.094, 6.552], [3.214, 9.71, 8.9], [8.711, 9.967, 7.716], [10.209, 5.633, 2.204], [7.647, 6.853, 8.654], [2.118, 4.212, 1.167], [2.684, 5.291, 8.763], [3.683, 8.45, 2.52], [4.105, 7.279, 7.751], [2.717, 8.755, 5.019], [6.708, 9.776, 2.925], [0.447, 5.896, 10.225], [2.701, 1.695, 8.709], [5.291, 0.264, 0.994]], "Si": [[6.408, 3.214, 3.404], [6.279, 9.639, 1.344], [9.037, 9.92, 0.256], [7.461, 9.924, 6.575], [2.315, 0.186, 8.156], [5.353, 3.327, 9.202], [7.53, 0.408, 3.661], [1.174, 5.901, 8.659], [7.492, 5.491, 9.536], [4.275, 7.496, 1.331], [0.454, 6.343, 3.59], [3.169, 7.703, 3.886], [6.668, 4.816, 5.908], [7.923, 7.198, 7.055], [10.297, 2.116, 0.246], [0.293, 8.895, 2.459]]}}, "run_times": ["melt and quench on the learned potential PET-MAD-S 1.6 (with VASP's single points, to correct its pressure), 6 runs (98 to 100 atoms): 6,114 to 7,013 s each on 4 vCPUs (AMD EPYC).", "r²SCAN+rVV10 relaxation in VASP, 6 runs (98 to 100 atoms): 169 to 444 s each on 16 vCPUs (AMD EPYC, Intel Xeon).", "r²SCAN response to a field in VASP, 4 runs (100 atoms): 515 to 1,081 s each on 16 vCPUs (AMD EPYC, Intel Xeon).", "r²SCAN+rVV10 force constants in VASP, 4 runs (100 atoms): 372 to 564 s each on 16 vCPUs (AMD EPYC).", "r²SCAN+rVV10 elastic constants in VASP, 6 runs (98 to 100 atoms): 516 to 932 s each on 16 vCPUs (AMD EPYC, Intel Xeon).", "HSE06 levels in VASP, 4 runs (100 atoms): 73 to 157 s each on 16 vCPUs (AMD EPYC, Intel Xeon).", "r²SCAN optical spectrum in VASP, 4 runs (100 atoms): 465 to 658 s each on 16 vCPUs (AMD EPYC)."]}